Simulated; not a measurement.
{"formula": "LiBa2GeH", "space_group": "P2_1/m", "property": "effective masses", "method": {"name": "r²SCAN+rVV10 without spin–orbit coupling or phonons, as the bare bands' conductivity masses, averaged over each edge's carriers at 300 K", "program": "The DFT code and BoltzTraP2 26.3.1", "known_error": "In our tests against HSE06 with spin–orbit coupling, r²SCAN's mean masses were 8% off for the electrons of 12 semiconductors and 13% off for the holes of nine, which were mostly too light."}, "notes": ["A carrier's mass is the harmonic mean over directions.", "The distance to the next band is the least at one k-point, among the states within 0.1 eV of the edge.", "Coordinates of k are in the reciprocal axes of the conventional cell."], "caution": "The crystal's structure or ground state is in some doubt; see the notes after the results.", "values": {"electron_mass_mₑ": 0.62, "electron_masses_by_direction_mₑ": {"at 15° from the normal to the ab plane": 0.31, "along b": 0.72, "at 15° from a": 5.2}, "electron_density_of_states_mass_mₑ": 1.6, "effective_density_of_conduction_states_at_300_K_per_cm3": 5.3e+19, "conduction_bottom_at": "near k = (0.11, 0, −0.28)", "distance_to_the_next_conduction_band_eV": 0.32, "hole_mass_mₑ": 0.76, "hole_masses_by_direction_mₑ": {"along b": 0.43, "at 3° from c": 0.74, "at 3° from the normal to the bc plane": 3.6}, "hole_density_of_states_mass_mₑ": 1.1, "effective_density_of_valence_states_at_300_K_per_cm3": 2.8e+19, "valence_top_at": "zone-boundary point k = (0, 0, 0.5)", "distance_to_the_next_valence_band_eV": 0.07}, "structure": {"cell": {"a": 7.224, "b": 4.776, "c": 7.978, "beta": 110.84}, "sites": [["Li", "2e", 0.0686, 0.25, 0.1741], ["Ba", "2e", 0.6531, 0.25, 0.8715], ["Ba", "2e", 0.759, 0.25, 0.4375], ["Ge", "2e", 0.1386, 0.25, 0.8269], ["H", "2e", 0.3472, 0.25, 0.3668]], "relaxed_in": "r²SCAN+rVV10", "starting_structure": "a calculated one from the Alexandria database"}, "ground_state": {"method": "r²SCAN+rVV10", "program": "dft", "energy_above_hull_meV_per_atom": 49, "magnetic_order": "none"}, "notes_on_the_results": {"notes": ["The remaining notes are on the crystal's structure and ground state.", "The crystal's relaxation moved far from the starting structure.", "In r²SCAN+rVV10, a gap as narrow as this crystal's is often half the real one, or less."]}, "run_times": {"this_property": ["r²SCAN+rVV10 single point with band energies, 6 runs (10 atoms, 96 k-points): from 8 s (bands at 69 k-points) to 21 s (bands at 320 k-points) on 16 vCPUs (Intel Xeon), summing to 81 s.", "r²SCAN+rVV10 single point with band energies (10 atoms, 96 k-points, bands at 1 k-point): 12 s on 4 vCPUs (Intel Xeon).", "BoltzTraP2, band interpolation and Boltzmann transport (10 atoms, 5 bands, 638 irreducible k-points): 26 s on 4 vCPUs (Intel Xeon).", "Together these used 24 vCPU-minutes."]}}